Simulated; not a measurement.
{"formula": "ZnS2", "space_group": "Pa-3", "property": "cell", "units": {"volume": "Å³ per atom", "a": "Å"}, "notes": ["A calculated cell leaves out zero-point and thermal expansion, unless its method names them.", "The starting structure is a calculated one from the Materials Project, with 12 atoms in the primitive cell.", "A method without structure_from relaxed the crystal itself. Its time sums all of its runs on this crystal, with any search of magnetic orders. A method with structure_from starts from that ground state, whose runs its time leaves out, and so does one with relaxed_again_from, which then relaxes the crystal by its own method. Runs on elements and free atoms, which many crystals share, are mostly left out too. Machines differ, so like runs' times can differ severalfold. K-points are counted before symmetry."], "calculated": {"the local density approximation": [{"method": "LDA", "program": "our DFT code", "values": {"volume": 16.49, "a": 5.828}, "vCPU_hours": 0.028, "longest_run": "Our DFT code, LDA single point (12 atoms, 250 k-points): 5 s on 4 vCPUs (AMD EPYC)"}], "GGAs": [{"method": "AM05", "program": "VASP 6.6.1", "values": {"volume": 17.12, "a": 5.901}}, {"method": "BLYP", "program": "our DFT code", "values": {"volume": 19.35, "a": 6.147}, "vCPU_hours": 0.026, "longest_run": "Our DFT code, BLYP relaxation (12 atoms, 54 k-points, 6 steps): 5 s on 4 vCPUs (AMD EPYC)"}, {"method": "PBE", "program": "VASP 6.6.1", "values": {"volume": 18.01, "a": 6.001}}, {"method": "PBE", "program": "our DFT code", "values": {"volume": 17.99, "a": 5.999}, "vCPU_hours": 0.026, "longest_run": "Our DFT code, PBE single point (12 atoms, 54 k-points, spin-polarised): 5 s on 4 vCPUs (AMD EPYC)"}, {"method": "PBEsol", "program": "our DFT code", "values": {"volume": 17.02, "a": 5.889}, "vCPU_hours": 0.026, "longest_run": "Our DFT code, PBEsol single point with band energies (12 atoms, 54 k-points, bands at 32 k-points): 6 s on 4 vCPUs (Intel Xeon)"}, {"method": "PBEsol", "program": "VASP 6.6.1", "values": {"volume": 17.04, "a": 5.891}}, {"method": "revPBE", "program": "our DFT code", "values": {"volume": 18.52, "a": 6.058}, "vCPU_hours": 0.026, "longest_run": "Our DFT code, revPBE relaxation (12 atoms, 54 k-points, 5 steps): 5 s on 4 vCPUs (AMD EPYC)"}, {"method": "RPBE", "program": "our DFT code", "values": {"volume": 18.73, "a": 6.08}, "vCPU_hours": 0.036, "longest_run": "Our DFT code, RPBE single point with band energies (12 atoms, 54 k-points, bands at 32 k-points): 10 s on 4 vCPUs (AMD EPYC)"}], "GGAs with dispersion forces": [{"method": "BEEF-vdW", "program": "VASP 6.6.1", "values": {"volume": 18.37, "a": 6.041}}, {"method": "optB86b-vdW", "program": "VASP 6.6.1", "values": {"volume": 17.55, "a": 5.95}}, {"method": "optB88-vdW", "program": "VASP 6.6.1", "values": {"volume": 17.96, "a": 5.995}}, {"method": "PBE+D3", "program": "our DFT code", "values": {"volume": 17.21, "a": 5.911}, "vCPU_hours": 0.028, "longest_run": "Our DFT code, PBE+D3 single point (12 atoms, 54 k-points, spin-polarised): 5 s on 4 vCPUs (AMD EPYC)"}, {"method": "rev-vdW-DF2", "program": "VASP 6.6.1", "values": {"volume": 17.61, "a": 5.956}}, {"method": "revPBE+D3", "program": "our DFT code", "values": {"volume": 16.88, "a": 5.873}, "vCPU_hours": 0.034, "longest_run": "Our DFT code, revPBE+D3 single point (12 atoms, 250 k-points): 7 s on 4 vCPUs (Intel Xeon)"}, {"method": "rVV10", "program": "VASP 6.6.1", "values": {"volume": 18.32, "a": 6.035}}, {"method": "vdW-DF-cx", "program": "VASP 6.6.1", "values": {"volume": 17.24, "a": 5.914}}, {"method": "vdW-DF2", "program": "VASP 6.6.1", "values": {"volume": 19.77, "a": 6.19}}, {"method": "vdW-DF3-opt2", "program": "VASP 6.6.1", "values": {"volume": 17.5, "a": 5.944}}], "meta-GGAs": [{"method": "LAK", "program": "VASP 6.6.1", "values": {"volume": 18.28, "a": 6.031}}, {"method": "MS2", "program": "VASP 6.6.1", "values": {"volume": 17.34, "a": 5.926}}, {"method": "OFR2", "program": "VASP 6.6.1", "values": {"volume": 17.21, "a": 5.911}}, {"method": "revTPSS", "program": "VASP 6.6.1", "values": {"volume": 17.49, "a": 5.943}}, {"method": "r²SCAN", "program": "our DFT code", "values": {"volume": 17.55, "a": 5.949}, "vCPU_hours": 0.038, "longest_run": "Our DFT code, r²SCAN relaxation (12 atoms, 54 k-points, 5 steps): 10 s on 4 vCPUs (AMD EPYC)"}, {"method": "r²SCAN", "program": "VASP 6.6.1", "values": {"volume": 17.54, "a": 5.949}}, {"method": "r²SCAN", "program": "ABINIT 10.8.3", "values": {"volume": 17.56, "a": 5.951}}, {"method": "r²SCAN+D3", "program": "our DFT code", "values": {"volume": 17.22, "a": 5.912}, "vCPU_hours": 0.038, "longest_run": "Our DFT code, r²SCAN+D3 single point (12 atoms, 250 k-points): 7 s on 4 vCPUs (Intel Xeon)"}, {"method": "r²SCAN+D4", "program": "our DFT code", "values": {"volume": 17.3, "a": 5.922}, "vCPU_hours": 0.031, "longest_run": "Our DFT code, r²SCAN+D4 single point with band energies (12 atoms, 54 k-points, bands at 32 k-points): 6 s on 4 vCPUs (AMD EPYC)"}, {"method": "r²SCAN+rVV10", "program": "our DFT code", "values": {"volume": 17.31, "a": 5.923}, "vCPU_hours": 0.033, "longest_run": "Our DFT code, r²SCAN+rVV10 single point (12 atoms, 54 k-points, spin-polarised): 6 s on 4 vCPUs (AMD EPYC)"}, {"method": "r²SCAN-L", "program": "VASP 6.6.1", "values": {"volume": 17.62, "a": 5.957}}, {"method": "SCAN", "program": "VASP 6.6.1", "values": {"volume": 17.44, "a": 5.937}}], "hybrid functionals": [{"method": "B3LYP", "program": "our DFT code", "values": {"volume": 18.71, "a": 6.078}, "vCPU_hours": 0.3, "longest_run": "Our DFT code, B3LYP relaxation (12 atoms, 32 k-points, 5 steps): 38 s on 16 vCPUs (Intel Xeon)"}, {"method": "HSE06", "program": "our DFT code", "values": {"volume": 17.67, "a": 5.963}, "vCPU_hours": 0.32, "longest_run": "Our DFT code, HSE06 relaxation (12 atoms, 32 k-points, 5 steps): 50 s on 16 vCPUs (Intel Xeon)"}, {"method": "HSE06", "program": "VASP 6.6.1", "values": {"volume": 17.66, "a": 5.962}}, {"method": "HSE06+D3", "program": "our DFT code", "values": {"volume": 16.91, "a": 5.876}, "vCPU_hours": 0.16, "longest_run": "Our DFT code, HSE06+D3 relaxation (12 atoms, 32 k-points, 4 steps): 16 s on 16 vCPUs (AMD EPYC)"}, {"method": "HSEsol", "program": "our DFT code", "values": {"volume": 17.05, "a": 5.892}, "vCPU_hours": 0.34, "longest_run": "Our DFT code, HSEsol relaxation (12 atoms, 32 k-points, 4 steps): 43 s on 16 vCPUs (AMD EPYC)"}, {"method": "PBE0", "program": "our DFT code", "values": {"volume": 17.64, "a": 5.959}, "vCPU_hours": 0.56, "longest_run": "Our DFT code, PBE0 relaxation (12 atoms, 32 k-points, 5 steps): 64 s on 16 vCPUs (Intel Xeon)"}, {"method": "r²SCAN0", "program": "our DFT code", "values": {"volume": 17.47, "a": 5.941}, "vCPU_hours": 0.33, "longest_run": "Our DFT code, r²SCAN0 relaxation (12 atoms, 32 k-points, 4 steps): 33 s on 16 vCPUs (Intel Xeon)"}, {"method": "r²SCANh", "program": "our DFT code", "values": {"volume": 17.53, "a": 5.947}, "vCPU_hours": 0.29, "longest_run": "Our DFT code, r²SCANh relaxation (12 atoms, 32 k-points, 3 steps): 41 s on 16 vCPUs (Intel Xeon)"}]}}